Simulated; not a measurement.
{"material": "KTa₀.₅Nb₀.₅O₃/K₀.₅Ag₀.₅TaO₃ on SrTiO₃(001)", "family": "junctions of perovskite oxides", "design": {"substrate": "SrTiO3", "face": "001", "first": "KTa0.5Nb0.5O3", "second": "K0.5Ag0.5TaO3"}, "junction": "KTa₀.₅Nb₀.₅O₃/K₀.₅Ag₀.₅TaO₃ on SrTiO₃(001)", "structure": "perovskite", "substrate": "SrTiO₃", "face": "(001)", "method": {"program": "dft", "version": "0.2.0 for most permittivities and relaxations of superlattices", "settings": "PAW at 520 eV. Each layer is relaxed in r²SCAN as a strained bulk crystal. Its band edges are those of a dielectric-dependent hybrid, which is PBE0 with its share of exact exchange set once to the inverse of the layer's electronic permittivity in r²SCAN. r²SCAN adds the shifts from a finer k-mesh and from spin–orbit coupling. The potentials at the atoms of an r²SCAN superlattice line up the two layers, whose middles are held while the interfaces relax, and the barriers are the mean of its two interfaces'."}, "check_against_measurements": {"summary": "The barrier for holes was compared with five measured junctions (Schafranek et al., 2011; Treske et al., 2015; Baniecki et al., 2017; Kim et al., 2019; Hoffmann et al., 2026), which are too few for a verdict. Two of the five are photoemission values that their authors think 0.3 and 0.4 eV too small, and two more junctions were left out since laboratories disagree. Its mean error was 0.58 eV in a value, more than the measured values' mean size of 0.34 eV, and 0.43 eV in a change between two junctions, which beats predicting no change (0.73 eV) only through one of the five. Two barriers calculated as 1.1 eV were measured as 0.16 and 0.30 eV, and one calculated as −0.54 eV as 0.15 eV. HSE06, which hadn't been chosen beforehand, did better on the same five, with 0.37 eV in a value and 0.16 eV in a change. The barrier for electrons did worse than predicting no change, with a mean error of 1.2 eV on six junctions, whose values were derived from valence offsets and gaps, or from tunnelling fits that their authors call underestimates (Kim et al., 2017 and 2019; Cho et al., 2021). Alloys and the gaps are unchecked.", "properties": {"barrier for holes": {"bar": "missed, with too few cases, an error in a change of 0.43 eV, against a bar of 0.35 and 0.73 for predicting no change, and an error in a value of 0.58 eV, against a bar of 0.17", "least_change_taken_as_resolved": "0.75 eV"}}, "failed": {"barrier for electrons": "an error in a change of 0.83 eV, against a bar of 0.13 and 0.27 for predicting no change"}}, "warnings": "An alloy is one small ordered cell, the interfaces are undoped, and the atoms don't vibrate. Whether a layer could be grown, or would relax its strain, separate or take another structure, is untested. Each bulk layer keeps a centre of inversion, so a ferroelectric is calculated unpolarised. The superlattice's free planes can polarise. In five junctions with a titanate, barring their moves in the plane changed the r²SCAN line-up by up to 0.05 eV. Relaxed in the DFT code's r²SCAN, eleven alloys' lattice constants lay from 0.1% below to 0.8% above the interpolated ones, so an alloy's strains can be out by that much. Two B cations in equal amounts are in rock-salt order, whose gap may be far from a random alloy's. The layers share an AO plane at one interface and a BO₂ plane at the other, and the barriers are the mean of the two. Those planes leave no charge even where the cations' valences differ, so any electron gas is left out.", "definitions": "The barrier for electrons is the second layer's conduction edge less the first's, and that for holes is the first's valence edge less the second's. Of the four methods, the last is the result, and the only one that the check against measurements speaks of. The substrate only sets the lattice in the plane. Strain is positive under tension, against a lattice that in an alloy is interpolated linearly between calculated ones.", "barriers_from_the_first_layer_into_the_second_eV": {"r²SCAN": {"electrons": 0.489, "holes": -0.372}, "HSE06": {"electrons": 0.527, "holes": -0.268}, "dielectric-dependent hybrid": {"electrons": 0.518, "holes": -0.321}, "that hybrid with spin–orbit coupling": {"electrons": 0.474, "holes": -0.356}}, "calculated_alignment": "staggered (type II)", "layers": [{"material": "KTa₀.₅Nb₀.₅O₃", "is_an_ordered_model_of_an_alloy": true, "strains_along_the_cell_vectors_in_the_plane_percent": [-2.18, -2.18], "principal_strains_in_the_plane_percent": [-2.18, -2.18], "strain_along_the_growth_percent": 0.86, "mean_bonds_A": {"Ta–O": 1.972, "Nb–O": 1.974}, "mean_B_O_B_angles_degrees": {"in the plane": 179.9, "across the plane": 180.0}, "electronic_permittivity_r2scan": 5.23, "share_of_exact_exchange": 0.191, "orbitals_of_the_edges_r2scan": {"valence": {"O 2p": 0.999}, "conduction": {"Ta 5d": 0.428, "Nb 4d": 0.568}}, "gap_eV": {"r²SCAN": 2.3, "HSE06": 3.226, "dielectric-dependent hybrid": 3.461, "that hybrid with spin–orbit coupling": 3.378}, "structure_before_relaxing_A": {"symbols": ["O", "O", "O", "O", "O", "O", "O", "O", "O", "O", "O", "O", "Ta", "Nb", "Nb", "Ta", "K", "K", "K", "K"], "cell": [[5.524, 0.0, 0.0], [0.0, 5.524, 0.0], [0.0, 0.0, 8.092222]], "positions": [[1.2429, 1.5191, -0.202307], [4.0049, 1.2429, 0.202307], [1.5191, 4.2811, -0.202307], [4.2811, 4.0049, 0.202307], [0.276198, 0.0, 2.023055], [2.485802, 2.762, 2.023055], [1.2429, 1.5191, 4.248418], [4.0049, 1.2429, 3.843804], [1.5191, 4.2811, 4.248418], [4.2811, 4.0049, 3.843804], [-0.276198, 0.0, 6.069166], [3.038198, 2.762, 6.069166], [0.0, 0.0, 0.0], [2.762, 2.762, 0.0], [0.0, 0.0, 4.046111], [2.762, 2.762, 4.046111], [2.762, 0.0, 2.023055], [0.0, 2.762, 2.023055], [2.762, 0.0, 6.069166], [0.0, 2.762, 6.069166]]}, "structure_after_relaxing_A": {"symbols": ["O", "O", "O", "O", "O", "O", "O", "O", "O", "O", "O", "O", "Ta", "Nb", "Nb", "Ta", "K", "K", "K", "K"], "cell": [[5.524, 0.0, 0.0], [0.0, 5.524, 0.0], [0.000159, 0.0, 8.055068]], "positions": [[1.381514, 1.382633, 8.055112], [4.141329, 1.381298, -6.7e-05], [1.382831, 4.142702, 8.055135], [4.142646, 4.141367, -4.4e-05], [-2.8e-05, -3.6e-05, 2.007896], [2.762108, 2.761964, 2.019638], [1.379409, 1.380702, 4.027467], [4.143434, 1.379367, 4.027578], [1.380726, 4.144633, 4.02749], [4.144751, 4.143298, 4.027601], [5.524188, 3.6e-05, 6.047172], [2.762051, 2.762036, 6.03543], [0.0, -0.0, 0.0], [2.762, 2.762, 0.0], [8e-05, -0.0, 4.027534], [2.76208, 2.762, 4.027534], [2.762051, -1.1e-05, 2.01378], [2.8e-05, 2.761989, 2.013754], [2.762108, 1.1e-05, 6.041288], [0.000131, 2.762011, 6.041314]]}}, {"material": "K₀.₅Ag₀.₅TaO₃", "is_an_ordered_model_of_an_alloy": true, "strains_along_the_cell_vectors_in_the_plane_percent": [-1.32, -1.32], "principal_strains_in_the_plane_percent": [-1.32, -1.32], "strain_along_the_growth_percent": 0.89, "mean_bonds_A": {"Ta–O": 1.978}, "mean_B_O_B_angles_degrees": {"in the plane": 167.6, "across the plane": 170.4}, "electronic_permittivity_r2scan": 5.35, "share_of_exact_exchange": 0.187, "orbitals_of_the_edges_r2scan": {"valence": {"O 2p": 0.479, "Ag 4d": 0.52}, "conduction": {"O 2p": 0.009, "Ta 5d": 0.967, "Ag 4d": 0.023}}, "gap_eV": {"r²SCAN": 2.417, "HSE06": 3.485, "dielectric-dependent hybrid": 3.659, "that hybrid with spin–orbit coupling": 3.496}, "structure_before_relaxing_A": {"symbols": ["O", "O", "O", "O", "O", "O", "O", "O", "O", "O", "O", "O", "Ta", "Ta", "Ta", "Ta", "K", "Ag", "K", "Ag"], "cell": [[5.524, 0.0, 0.0], [0.0, 5.524, 0.0], [0.0, 0.0, 7.980465]], "positions": [[1.2429, 1.5191, -0.199506], [4.0049, 1.2429, 0.199506], [1.5191, 4.2811, -0.199506], [4.2811, 4.0049, 0.199506], [0.276208, 0.0, 1.995116], [2.485792, 2.762, 1.995116], [1.2429, 1.5191, 4.189738], [4.0049, 1.2429, 3.790727], [1.5191, 4.2811, 4.189738], [4.2811, 4.0049, 3.790727], [-0.276208, 0.0, 5.985349], [3.038208, 2.762, 5.985349], [0.0, 0.0, 0.0], [2.762, 2.762, 0.0], [0.0, 0.0, 3.990232], [2.762, 2.762, 3.990232], [2.762, 0.0, 1.995116], [0.0, 2.762, 1.995116], [2.762, 0.0, 5.985349], [0.0, 2.762, 5.985349]]}, "structure_after_relaxing_A": {"symbols": ["O", "O", "O", "O", "O", "O", "O", "O", "O", "O", "O", "O", "Ta", "Ta", "Ta", "Ta", "K", "Ag", "K", "Ag"], "cell": [[5.524, 0.0, 0.0], [0.0, 5.524, 0.0], [0.0, 0.0, 7.987172]], "positions": [[1.25953, 1.502472, 7.810759], [4.018122, 1.256121, 0.000107], [1.505878, 4.267879, 7.987065], [4.26447, 4.021528, 0.176414], [0.088741, 0.142979, 1.996793], [2.618862, 2.673316, 1.996793], [1.25953, 1.502472, 4.17], [4.018122, 1.256121, 3.993479], [1.505878, 4.267879, 3.993693], [4.26447, 4.021528, 3.817173], [5.435259, -0.142979, 5.990379], [2.905138, 2.850684, 5.990379], [0.0, 0.0, -0.0], [2.762, 2.762, -0.0], [0.0, 0.0, 3.993586], [2.762, 2.762, 3.993586], [2.783319, -0.021387, 1.996793], [0.015, 2.747021, 1.996793], [2.740681, 0.021387, 5.990379], [-0.015, 2.776979, 5.990379]]}}], "superlattice": {"thicknesses_A": {"K₀.₅Ag₀.₅TaO₃": 22.0, "KTa₀.₅Nb₀.₅O₃": 26.2}, "atoms_held": [1, 3, 6, 8, 11, 14, 17, 20, 23, 26, 29, 31, 34, 36, 39, 42, 45, 48, 51, 53, 56, 59, 63, 66, 70, 73, 76, 79, 82, 85, 89, 92, 95, 98, 102, 105, 108, 111, 115, 118], "structure_before_relaxing_A": {"symbols": ["O", "O", "O", "O", "O", "O", "O", "O", "O", "O", "O", "O", "O", "O", "O", "O", "O", "O", "O", "O", "O", "O", "O", "O", "O", "O", "O", "O", "O", "O", "O", "O", "O", "Ta", "Ta", "Ta", "Ta", "Ta", "Ta", "Ta", "Ta", "Ta", "Ta", "Ta", "K", "K", "K", "Ag", "Ag", "Ag", "K", "K", "Ag", "Ag", "Ag", "O", "O", "O", "O", "O", "O", "O", "O", "O", "O", "O", "O", "O", "O", "O", "O", "O", "O", "O", "O", "O", "O", "O", "O", "O", "O", "O", "O", "O", "O", "O", "O", "O", "O", "O", "O", "O", "O", "O", "Ta", "Ta", "Ta", "Nb", "Nb", "Nb", "Nb", "Nb", "Nb", "Nb", "Ta", "Ta", "Ta", "K", "K", "K", "K", "K", "K", "K", "K", "K", "K", "K", "K", "K"], "cell": [[5.524, 0.0, 0.0], [0.0, 5.524, 0.0], [0.000517, 0.0, 48.143694]], "positions": [[1.260047, 1.502472, 47.967281], [1.25953, 1.502472, 7.810759], [1.25953, 1.502472, 15.797931], [4.018122, 1.256121, 7.987279], [4.018122, 1.256121, 15.974451], [1.506395, 4.267879, 48.143587], [1.505878, 4.267879, 7.987065], [1.505878, 4.267879, 15.974237], [4.26447, 4.021528, 8.163586], [4.26447, 4.021528, 16.150758], [0.088741, 0.142979, 1.996793], [0.088741, 0.142979, 9.983965], [0.088741, 0.142979, 17.971137], [2.618862, 2.673316, 1.996793], [2.618862, 2.673316, 9.983965], [2.618862, 2.673316, 17.971137], [1.25953, 1.502472, 4.17], [1.25953, 1.502472, 12.157172], [1.25953, 1.502472, 20.144344], [4.018122, 1.256121, 3.993479], [4.018122, 1.256121, 11.980651], [4.018122, 1.256121, 19.967823], [1.505878, 4.267879, 3.993693], [1.505878, 4.267879, 11.980865], [1.505878, 4.267879, 19.968037], [4.26447, 4.021528, 3.817173], [4.26447, 4.021528, 11.804345], [4.26447, 4.021528, 19.791517], [5.435259, 5.381021, 5.990379], [5.435259, 5.381021, 13.977551], [2.905138, 2.850684, 5.990379], [2.905138, 2.850684, 13.977551], [2.905138, 2.850684, 21.964723], [0.0, 0.0, -0.0], [5.524, 0.0, 7.987172], [5.524, 0.0, 15.974344], [2.762, 2.762, 7.987172], [2.762, 2.762, 15.974344], [5.524, 0.0, 3.993586], [5.524, 0.0, 11.980758], [5.524, 0.0, 19.96793], [2.762, 2.762, 3.993586], [2.762, 2.762, 11.980758], [2.762, 2.762, 19.96793], [2.783319, 5.502613, 1.996793], [2.783319, 5.502613, 9.983965], [2.783319, 5.502613, 17.971137], [0.015, 2.747021, 1.996793], [0.015, 2.747021, 9.983965], [0.015, 2.747021, 17.971137], [2.740681, 0.021387, 5.990379], [2.740681, 0.021387, 13.977551], [5.509, 2.776979, 5.990379], [5.509, 2.776979, 13.977551], [5.509, 2.776979, 21.964723], [1.381394, 1.382633, 23.978534], [1.381553, 1.382633, 32.033602], [1.381712, 1.382633, 40.08867], [4.141368, 1.381298, 23.978423], [4.141527, 1.381298, 32.033491], [4.141686, 1.381298, 40.088559], [4.141845, 1.381298, 48.143627], [1.382711, 4.142702, 23.978557], [1.38287, 4.142702, 32.033625], [1.383029, 4.142702, 40.088693], [4.142685, 4.141367, 23.978446], [4.142844, 4.141367, 32.033514], [4.143003, 4.141367, 40.088582], [4.143162, 4.141367, 48.14365], [5.524011, 5.523964, 25.986386], [5.52417, 5.523964, 34.041454], [5.524329, 5.523964, 42.096522], [2.762147, 2.761964, 25.998128], [2.762306, 2.761964, 34.053196], [2.762465, 2.761964, 42.108264], [1.379448, 1.380702, 28.005957], [1.379607, 1.380702, 36.061025], [1.379766, 1.380702, 44.116093], [4.143473, 1.379367, 28.006068], [4.143632, 1.379367, 36.061136], [4.143791, 1.379367, 44.116204], [1.380765, 4.144633, 28.00598], [1.380924, 4.144633, 36.061048], [1.381083, 4.144633, 44.116116], [4.14479, 4.143298, 28.006091], [4.144949, 4.143298, 36.061159], [4.145108, 4.143298, 44.116227], [5.524068, 3.6e-05, 21.970594], [5.524227, 3.6e-05, 30.025662], [5.524386, 3.6e-05, 38.08073], [0.000545, 3.6e-05, 46.135798], [2.76209, 2.762036, 30.01392], [2.762249, 2.762036, 38.068988], [2.762408, 2.762036, 46.124056], [5.524039, 0.0, 23.97849], [5.524198, 0.0, 32.033558], [5.524357, 0.0, 40.088626], [2.762039, 2.762, 23.97849], [2.762198, 2.762, 32.033558], [2.762357, 2.762, 40.088626], [2.762, 2.762, 0.0], [5.524119, 0.0, 28.006024], [5.524278, 0.0, 36.061092], [5.524437, 0.0, 44.11616], [2.762119, 2.762, 28.006024], [2.762278, 2.762, 36.061092], [2.762437, 2.762, 44.11616], [2.76209, 5.523989, 25.99227], [2.762249, 5.523989, 34.047338], [2.762408, 5.523989, 42.102406], [5.524067, 2.761989, 25.992244], [5.524226, 2.761989, 34.047312], [5.524385, 2.761989, 42.10238], [2.761988, 1.1e-05, 21.96471], [2.762147, 1.1e-05, 30.019778], [2.762306, 1.1e-05, 38.074846], [2.762465, 1.1e-05, 46.129914], [5.52417, 2.762011, 30.019804], [5.524329, 2.762011, 38.074872], [5.524488, 2.762011, 46.12994]]}, "structure_after_relaxing_A": {"symbols": ["O", "O", "O", "O", "O", "O", "O", "O", "O", "O", "O", "O", "O", "O", "O", "O", "O", "O", "O", "O", "O", "O", "O", "O", "O", "O", "O", "O", "O", "O", "O", "O", "O", "Ta", "Ta", "Ta", "Ta", "Ta", "Ta", "Ta", "Ta", "Ta", "Ta", "Ta", "K", "K", "K", "Ag", "Ag", "Ag", "K", "K", "Ag", "Ag", "Ag", "O", "O", "O", "O", "O", "O", "O", "O", "O", "O", "O", "O", "O", "O", "O", "O", "O", "O", "O", "O", "O", "O", "O", "O", "O", "O", "O", "O", "O", "O", "O", "O", "O", "O", "O", "O", "O", "O", "O", "Ta", "Ta", "Ta", "Nb", "Nb", "Nb", "Nb", "Nb", "Nb", "Nb", "Ta", "Ta", "Ta", "K", "K", "K", "K", "K", "K", "K", "K", "K", "K", "K", "K", "K"], "cell": [[5.524, 0.0, 0.0], [0.0, 5.524, 0.0], [0.000517, 0.0, 48.143694]], "positions": [[1.376914, 1.38909, 48.075126], [1.25953, 1.502472, 7.810759], [1.258986, 1.503045, 15.809985], [4.018122, 1.256121, 7.987279], [4.017513, 1.25428, 15.975122], [1.407803, 4.165078, 48.123941], [1.505878, 4.267879, 7.987065], [1.50798, 4.268999, 15.974642], [4.26447, 4.021528, 8.163586], [4.267815, 4.018476, 16.143257], [0.054433, 0.088946, 1.995252], [0.088741, 0.142979, 9.983965], [0.075864, 0.124463, 17.974041], [2.67152, 2.708813, 1.999222], [2.618862, 2.673316, 9.983965], [2.63683, 2.686812, 17.97298], [1.251462, 1.510059, 4.134428], [1.25953, 1.502472, 12.157172], [1.243218, 1.518451, 20.105593], [4.009412, 1.243275, 3.98908], [4.018122, 1.256121, 11.980651], [4.00614, 1.248079, 19.976838], [1.518258, 4.276693, 3.990287], [1.505878, 4.267879, 11.980865], [1.514389, 4.281151, 19.977624], [4.280627, 4.005426, 3.849526], [4.26447, 4.021528, 11.804345], [4.272338, 4.014202, 19.843197], [5.442378, 5.390805, 5.990436], [5.435259, 5.381021, 13.977551], [2.896006, 2.843292, 5.991377], [2.905138, 2.850684, 13.977551], [2.842877, 2.811178, 21.969136], [0.006396, -0.002463, -0.005486], [5.524, 0.0, 7.987172], [5.523096, -0.001233, 15.9753], [2.762, 2.762, 7.987172], [2.763098, 2.762961, 15.975585], [5.521714, -0.003428, 3.993677], [5.524, 0.0, 11.980758], [5.525373, 0.002104, 19.972467], [2.765222, 2.76412, 3.994292], [2.762, 2.762, 11.980758], [2.757448, 2.7591, 19.973363], [2.775877, 5.50963, 1.969109], [2.783319, 5.502613, 9.983965], [2.782055, 5.503745, 17.975237], [0.012289, 2.75036, 1.990962], [0.015, 2.747021, 9.983965], [0.01205, 2.749207, 17.976295], [2.740726, 0.021288, 5.990193], [2.740681, 0.021387, 13.977551], [5.512417, 2.773507, 5.98942], [5.509, 2.776979, 13.977551], [5.510202, 2.772, 21.977293], [1.361451, 1.40115, 23.923226], [1.381553, 1.382633, 32.033602], [1.382206, 1.382304, 40.08488], [4.129365, 1.373171, 23.986546], [4.141527, 1.381298, 32.033491], [4.142232, 1.382273, 40.087466], [4.127203, 1.363576, 48.12604], [1.389401, 4.154178, 23.985653], [1.38287, 4.142702, 32.033625], [1.382287, 4.142334, 40.087471], [4.137027, 4.146705, 24.035959], [4.142844, 4.141367, 32.033514], [4.14226, 4.142263, 40.090187], [4.17329, 4.114725, 48.201715], [5.541602, 5.539774, 25.983363], [5.52417, 5.523964, 34.041454], [5.528323, 5.52856, 42.094591], [2.74591, 2.744619, 25.996368], [2.762306, 2.761964, 34.053196], [2.757904, 2.758326, 42.10612], [1.379907, 1.379683, 28.016672], [1.379607, 1.380702, 36.061025], [1.38095, 1.379654, 44.128063], [4.144331, 1.380227, 28.004665], [4.143632, 1.379367, 36.061136], [4.145144, 1.381294, 44.112501], [1.37926, 4.143393, 28.004741], [1.380924, 4.144633, 36.061048], [1.379374, 4.143871, 44.112806], [4.14339, 4.144411, 27.992315], [4.144949, 4.143298, 36.061159], [4.143826, 4.145088, 44.098778], [5.474247, -0.079838, 21.973852], [5.521468, -0.002809, 30.024584], [5.524386, 3.6e-05, 38.08073], [-0.020083, -0.017347, 46.132607], [2.764843, 2.764568, 30.012831], [2.762249, 2.762036, 38.068988], [2.780625, 2.782225, 46.119759], [5.517154, -0.001994, 23.975843], [5.524198, 0.0, 32.033558], [5.524457, 0.000469, 40.087874], [2.763185, 2.768117, 23.975902], [2.762198, 2.762, 32.033558], [2.761883, 2.761912, 40.08783], [2.759129, 2.750999, -0.004116], [5.524883, 0.001125, 28.004508], [5.524278, 0.0, 36.061092], [5.523084, -0.000789, 44.113324], [2.760914, 2.761162, 28.004768], [2.762278, 2.762, 36.061092], [2.763174, 2.763301, 44.113704], [2.760516, 5.524589, 25.994514], [2.762249, 5.523989, 34.047338], [2.762149, 5.524381, 42.100143], [5.522326, 2.762855, 25.987543], [5.524226, 2.761989, 34.047312], [5.524117, 2.762367, 42.100448], [2.74906, 0.012555, 21.999474], [2.76225, -0.000203, 30.019312], [2.762306, 1.1e-05, 38.074846], [2.763261, -0.000661, 46.121112], [5.523877, 2.762183, 30.019055], [5.524329, 2.762011, 38.074872], [5.525488, 2.760712, 46.12827]]}}, "run_times": ["r²SCAN relaxation of a strained layer in the DFT code, 4 runs (20 atoms): 36 to 69 s each on 16 vCPUs (AMD EPYC, Intel Xeon).", "r²SCAN bands and permittivity of a strained layer in the DFT code (20 atoms): 442 s on 16 vCPUs (AMD EPYC).", "r²SCAN, HSE06, dielectric-dependent hybrid and spin–orbit levels of a strained layer in the DFT code, 2 runs (20 atoms): 95 to 186 s each on 16 vCPUs (AMD EPYC).", "r²SCAN bands and permittivity of a strained layer in the DFT code (20 atoms): 114 s on 16 vCPUs (AMD EPYC).", "r²SCAN relaxation of the superlattice (120 atoms): 129 s on 16 vCPUs (AMD EPYC)."]}